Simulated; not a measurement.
{"formula": "RbCu2VS4", "space_group": "Ama2", "property": "relaxed structure and ground state", "method": {"name": "optB86b-vdW", "program": "VASP 6.6.1", "in_general": "The crystal is relaxed with density functional theory in VASP, a plane-wave PAW code, using optB86b-vdW, a nonlocal van der Waals functional, with spin. DFT starts from a learned potential's guess (PET-MAD or PET-OMat) where that lies near the starting structure, and from the starting structure too where the guess goes far. A few collinear magnetic orders are tried wherever a moment survives, and the relaxation keeps the starting symmetry unless such an order lowers it. All this is at 0 K, for perfectly ordered crystals, without zero-point energy, spin–orbit coupling or a Hubbard U. VASP gives the energies, forces and stresses, and our own optimiser moves the atoms and the cell, with the stress corrected for the finite cutoff."}, "structure": {"cell": {"a": 7.314, "b": 18.098, "c": 5.383}, "sites": [["Rb", "4b", 0.25, 0.1824, 0], ["Cu", "4a", 0, 0, 0.2655], ["Cu", "4b", 0.25, 0.3933, 0.2453], ["V", "4b", 0.25, 0.3914, 0.7458], ["S", "4b", 0.25, 0.2947, 0.5102], ["S", "4b", 0.25, 0.4927, 0.5093], ["S", "8c", 0.0047, 0.3914, 0.9813]], "relaxed_in": "optB86b-vdW", "starting_structure": "a measured one from the Crystallography Open Database", "before_relaxation": {"space_group": "Ama2", "cell": {"a": 7.382, "b": 18.187, "c": 5.413}, "sites": [["Rb", "4b", 0.25, 0.1822, 0], ["Cu", "4a", 0, 0, 0.2703], ["Cu", "4b", 0.25, 0.3943, 0.2479], ["V", "4b", 0.25, 0.3911, 0.7486], ["S", "4b", 0.25, 0.296, 0.5118], ["S", "4b", 0.25, 0.4924, 0.5159], ["S", "8c", 0.0076, 0.3908, 0.9807]]}}, "values": {"volume_Å3_per_atom": 22.27, "density_g_per_cm3": 3.65, "formation_energy_eV_per_atom": -0.881, "band_gap_eV": 1.09, "least_direct_gap_eV": 1.22, "magnetic_order": "none"}, "measured": ["Measured at an unlisted temperature: a = 7.382 Å, b = 18.187 Å and c = 5.413 Å (Tillinski et al., Acta Crystallographica C, 2001; COD 2011900). The relaxed volume is 1.9% smaller. In the measured cell, the relaxed fractional coordinates put every atom within 0.03 Å of its measured place."], "notes_on_the_results": {"notes": ["Relaxed RbCu₂VS₄: space group Ama2, 16 atoms in the primitive cell, 22.27 Å³ per atom, 3.65 g/cm³", "Neighbours: Rb has 9 S at 3.33 to 3.68 Å [2 more S at 4.19 Å]. Cu1 and Cu2 have 4 S at 2.28 to 2.29 Å and 2 V at 2.69 Å [CuS₄ tetrahedron, angles 103 to 119°]. V has 4 S (1 at 2.16, 2 at 2.20 and 1 at 2.23 Å) and 4 Cu at 2.69 Å [VS₄ tetrahedron]. S1 has 1 V at 2.16 Å, 1 Cu at 2.28 Å (V–S–Cu 75°) and 4 Rb (1 at 3.33, 1 at 3.42 and 2 at 3.68 Å). S2 has 1 V at 2.23 Å, 3 Cu at 2.29 Å and 1 Rb at 3.43 Å. S3 has 1 V at 2.20 Å, 2 Cu at 2.28 and 2.29 Å and 2 Rb at 3.46 and 3.61 Å. The shortest Cu–Cu distance is 3.66 Å.", "Formation energy: −0.881 eV per atom, from bcc Rb (space group Im-3m), fcc Cu (space group Fm-3m), bcc V (space group Im-3m) and orthorhombic S₈ (space group Fddd).", "Magnetism: no moments survive from a start with parallel spins.", "Band gap (optB86b-vdW): 1.09 eV, indirect, from the zone-boundary point k = (0, 0.5, 0.5) to Γ. The least direct gap is 1.22 eV, at the zone-boundary point k = (0, 0.5, 0.5). Here k is in the reciprocal axes of the conventional cell."]}, "run_times": {"this_calculation": ["VASP, optB86b-vdW single point, 2 runs (16 atoms): 74 s (20 k-points, spin-polarised, light settings) and 1.9 min (72 k-points) on 32 vCPUs.", "The learned potential PET-OMat, finite-difference Hessian to precondition DFT's relaxation (16 atoms): 9 s on 4 vCPUs (AMD EPYC).", "VASP, optB86b-vdW relaxation (16 atoms, 20 k-points, 4 steps): 3.3 min on 32 vCPUs (AMD EPYC).", "VASP, optB86b-vdW single point with band energies (16 atoms, 36 k-points, bands at 113 k-points): 4.9 min on 32 vCPUs (AMD EPYC).", "Together these used 6.0 vCPU-hours."]}}